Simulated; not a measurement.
{"formula": "Y6PtSn2", "space_group": "P-62m", "property": "orbital make-up of the electronic states", "method": {"name": "r²SCAN, with Löwdin's projections of the states", "program": "our DFT code", "known_error": "In our tests on 61 crystals, our DFT code and VASP agreed within 0.05 eV on a centre and 1 point on a share nine times in ten, but another choice of orbitals often changes a share by 10 to 60% of itself, and typically moves a centre by 0.1 eV, or by 0.3 for an early metal's d and 0.7 for a metal's p."}, "notes": ["Our DFT code projects the states on free atoms' orbitals, made orthogonal by Löwdin's method, and our own script averages over energy, so counts and shares are approximate.", "A shell's centre is the mean energy of the middle 80% of its filled states, over all its element's atoms, and its marks are the means around their 10% and 90% points. Its count includes its share of the bonds, so a formally empty shell has one too.", "Energies are from the Fermi level, and states are counted down to −12 eV, or −17 for Y 4d, Sn 5s and Sn 5p. A shell may have gaps between its marks, so its centre is a mean and needn't be a level. Weight in a distant band can pull a mark far out, and the centre too.", "Densities of states are of both spins, and are converged to about 5%, except beside narrow peaks and in dips. Those at the Fermi level are averaged over about 0.1 eV, so beside a steep edge they take in its tail.", "The rest of the states lies in shells that aren't named, such as most elements' outer s, or in no orbital, as between the atoms. Most metals' empty p shells aren't projected on, so their neighbours' counts and shares take in part of that weight.", "The d shell of Y is wide enough to take in part of the neighbours' states, so its weight in the filled states and at the Fermi level can be too high.", "These states are calculated without spin–orbit coupling, which would split Pt 5d and Sn 5p.", "The remaining notes are on the crystal's structure and ground state.", "r²SCAN can give a metal moments that are too large, or that the real one lacks, and can choose the wrong order."], "structure": {"cell": {"a": 8.384, "c": 4.128}, "sites": [["Y", "3f", 0.4023, 0, 0], ["Y", "3g", 0.7549, 0, 0.5], ["Pt", "1a", 0, 0, 0], ["Sn", "2d", "1/3", "2/3", 0.5]], "relaxed_in": "r²SCAN", "starting_structure": "a calculated one from the Alexandria database"}, "values": {"filled_shells": {"Y 4d": {"electrons_per_atom": 2.0, "centre_eV": -1.59, "lower_mark_eV": -4.6, "upper_mark_eV": -0.2}, "Pt 5d": {"electrons_per_atom": 8.9, "centre_eV": -3.56, "lower_mark_eV": -3.9, "upper_mark_eV": -3.0}, "Sn 5s": {"electrons_per_atom": 1.4, "centre_eV": -7.37, "lower_mark_eV": -7.9, "upper_mark_eV": -5.6}, "Sn 5p": {"electrons_per_atom": 3.2, "centre_eV": -2.0, "lower_mark_eV": -3.3, "upper_mark_eV": -0.6}}, "states_at_the_fermi_level_per_eV_per_atom": 0.56, "mean_states_per_eV_per_atom_in_ranges_from_the_fermi_level": {"−1.5 to 0 eV": 0.75, "−0.3 to 0 eV": 0.76, "0 to 0.3 eV": 0.57, "0 to 1.5 eV": 0.81}, "shares_at_the_fermi_level_percent": {"Y 4d": 74, "Sn 5p": 11, "Pt 5d": 3, "the rest": 11}, "states_at_the_fermi_level_per_eV_per_atom_of_its_element": {"Y 4d": 0.63, "Pt 5d": 0.15, "Sn 5s": 0.009, "Sn 5p": 0.29}}, "ground_state": {"method": "r²SCAN", "program": "our DFT code", "energy_above_hull_meV_per_atom": 35, "magnetic_order": "ferromagnetic"}, "notes_on_the_results": {"notes": ["Within 1.5 eV of the Fermi level the density of states, per eV and atom and averaged over about 0.1 eV, is highest (1.24) at +0.65 eV. It stays above half of that from +0.43 to +1.33 eV. Within 1.5 eV of the Fermi level it is lowest (0.28) at −1.30 eV."]}, "run_times": {"this_property": ["Our DFT code, r²SCAN single point with density of states (9 atoms, 225 k-points, 1,296-point k-mesh for the density of states, spin-polarised): 51 s on 16 vCPUs (AMD EPYC)."]}}